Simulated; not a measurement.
{"formula": "Y3RuPt2InSn2", "space_group": "Amm2", "property": "Mössbauer parameters", "of": {"nucleus": "119Sn"}, "method": {"name": "r²SCAN", "program": "dft", "known_error": "In our tests its isomer shifts missed 27 measured ones by 0.12 mm/s on average, and its splittings were typically a quarter off, and too large for tin(II)."}, "notes": ["The parameters are for atoms at rest. Velocities are for the γ ray of 23.87 keV. The splitting has the sign of eQVzz, for the excited level's tabulated quadrupole moment Q of −132 mb (Stone, IAEA, INDC(NDS)-0833, 2021).", "The isomer shift is against CaSnO₃ or SnO₂, from the density at the nucleus by a straight line that is fitted to the measured shifts of 27 sites. How well it ranks similar crystals hasn't been tested.", "Spin–orbit coupling is left out, which can move the gradients at and beside Pt, In and Sn. In our tests it moved some heavy elements' by next to nothing, and Bi's in Bi₂Se₃ by over half."], "values": {"sites": {"Sn": {"isomer_shift_mm_per_s": 1.69, "quadrupole_splitting_mm_per_s": -0.08, "Vzz_1e21_V_per_m2": 1.02, "asymmetry": 0.08, "Vzz_axis": "at 70° to its shortest bond (to Ru)"}}}, "structure": {"cell": {"a": 3.802, "b": 13.245, "c": 7.655}, "sites": [["Y", "2a", 0, 0, 0], ["Y", "4d", 0, 0.2013, 0.3926], ["Ru", "2a", 0, 0, 0.6045], ["Pt", "4e", 0.5, 0.1672, 0.0942], ["In", "2b", 0.5, 0, 0.3352], ["Sn", "4e", 0.5, 0.1293, 0.7241]], "relaxed_in": "r²SCAN", "starting_structure": "a calculated one from the Open Quantum Materials Database"}, "ground_state": {"method": "r²SCAN", "program": "dft", "energy_above_hull_meV_per_atom": 0, "magnetic_order": "none"}, "notes_on_the_results": {"notes": ["By Löwdin's projections, Sn's valence shell holds 1.33 s and 2.90 p electrons, of which the p orbital along the axis of Vzz holds 1.00 electrons, and the two across it 0.95 each on average. These counts move charge from anions to cations, so they compare only between sites with like neighbours, and to about 0.03 electron. In our tests an imbalance of under 0.2 electron followed the gradient poorly. In a few test crystals an s electron was worth about +3.6 mm/s of shift, and a p electron −0.4."]}, "run_times": {"this_property": ["r²SCAN single point with electric field gradients, 2 runs (9 atoms): 24 s (1,056 k-points) and 38 s (2,048 k-points) on 16 vCPUs (AMD EPYC).", "r²SCAN single point (9 atoms, 480 k-points): 61 s on 4 vCPUs (AMD EPYC).", "Together these used 21 vCPU-minutes."]}}